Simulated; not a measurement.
{"formula": "In6Ge2IrO8", "space_group": "Fm-3m", "property": "magnetic ground state among collinear orders", "method": {"name": "r²SCAN", "program": "dft", "known_error": "On oxides and halides that come out as metals without a U in our tests, it told rightly whether a magnet has a net moment or is an antiferromagnet in 25 of 44, and gave moments to 32 of 38 that have no magnetic order. Its competing phases and elements may have used any of our builds. Put on one zero, their energies agreed within 0.13 meV per atom in nine of ten, but about one magnetic run in fifty ended in another state."}, "notes": ["The moments are spins alone, and a site's is that within a sphere whose radius is about 0.4 of its atom's shortest bond.", "The values with spin–orbit coupling rest on a further run, with no atom moved and the spins started along c. All the others leave it out.", "The polarisation is averaged over about 0.1 eV.", "Without a U, r²SCAN can turn an insulating oxide or halide with moments into a metal.", "r²SCAN can give a metal moments that are too large, or that the real one lacks, and can choose the wrong order."], "caution": "Some of these results are doubtful; see the notes after them.", "values": {"magnetic_order": "ferromagnetic", "kind_of_order_is_decided_in_this_method": false, "net_moment_μB_per_formula_unit": 0.65, "magnetisation_T": 0.029, "site_moments_μB": {"Ir": 0.04}, "spin_polarisation_at_fermi_level_percent": 56, "with_spin_orbit": {"net_spin_moment_μB_per_formula_unit": 0.46}, "without_it_on_the_same_k_points": {"net_spin_moment_μB_per_formula_unit": 0.45}, "list_of_orders": [{"order": "parallel spins", "energy_meV_per_magnetic_atom": -24}, {"order": "no moments", "energy_meV_per_magnetic_atom": 0}]}, "structure": {"cell": {"a": 10.122}, "sites": [["In", "24e", 0.2512, 0, 0], ["Ge", "8c", 0.25, 0.25, 0.25], ["Ir", "4a", 0, 0, 0], ["O", "32f", 0.3524, 0.3524, 0.3524]], "relaxed_in": "r²SCAN", "starting_structure": "a calculated one from the Alexandria database"}, "ground_state": {"method": "r²SCAN", "program": "dft", "energy_above_hull_meV_per_atom": 86}, "notes_on_the_results": {"notes": ["By their coarse meshes of k-points, the list's energies can be several meV off.", "The magnetic order is undecided, since no order with opposed spins was tried. The values are for parallel spins.", "This is the lowest state found from two collinear starts. The list's distances and energies, per Ir, are from rougher runs with fewer k-points, on the structure relaxed from parallel spins. With the two compared states relaxed and with the full k-points, the best other state lies 19.0 meV per Ir higher. Most of the moment lies outside the spheres of the atoms that count as magnetic, so these energies aren't couplings between those atoms' spins.", "It isn't a half-metal: the majority spin has a gap of 0.67 eV, but the Fermi level lies 0.17 eV below it.", "Its states at the Fermi level have no value with spin–orbit coupling, since the ground state and the further runs with it and without it don't all have the same net moment, which may or may not be the coupling's doing."]}}